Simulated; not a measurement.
{"formula": "YInO3", "space_group": "P6_3cm", "property": "Bader charges", "method": {"name": "r²SCAN, with Bader's analysis of the density", "program": "our DFT code", "known_error": "In our tests on over 100 crystals, our DFT code's and VASP's mean charges of an element differed by 0.01 e in the median, and by about 0.3 e at most, in perchlorates, where our DFT code's match a calculation with all the electrons."}, "notes": ["Sites are numbered by element in the order of the structure's list, and are given only where an element's atoms differ by 0.05 e or more.", "A Bader charge is not an oxidation state: in a salt it's usually smaller, and in an alloy it also counts how the atoms share the space.", "Our own script averages the atoms' charges, and gives any maximum of the density on a bond between two like atoms of a non-metal or metalloid to those atoms.", "The remaining notes are on the crystal's structure and ground state.", "The gap in r²SCAN is typically 20 to 30% too narrow, by our tests."], "caution": "The crystal's structure or ground state is in some doubt; see the notes after the results.", "structure": {"cell": {"a": 6.288, "c": 12.27}, "sites": [["Y", "2a", 0, 0, 0], ["Y", "4b", "1/3", "2/3", 0.0357], ["In", "6c", 0.3334, 0, 0.2703], ["O", "2a", 0, 0, 0.3023], ["O", "4b", "1/3", "2/3", 0.2422], ["O", "6c", 0.3059, 0, 0.0991], ["O", "6c", 0.3623, 0, 0.4397]], "relaxed_in": "r²SCAN", "starting_structure": "a measured one from the Crystallography Open Database"}, "values": {"mean_charges_e": {"Y": 2.26, "In": 1.9, "O": -1.39}, "charges_of_unlike_sites_e": {"O1": -1.34, "O2": -1.34, "O3": -1.41, "O4": -1.41}, "mean_basin_volumes_Å3": {"Y": 12.5, "In": 13.5, "O": 14.7}}, "ground_state": {"method": "r²SCAN", "program": "our DFT code", "energy_above_hull_meV_per_atom": 4, "magnetic_order": "none"}, "notes_on_the_results": {"notes": ["The remaining notes are on the crystal's structure and ground state.", "Learned potentials relaxed some other structures of this formula and put them higher, and DFT didn't calculate them, so one may still be lower."]}, "run_times": {"this_property": ["Our DFT code, r²SCAN single point with Bader charges (30 atoms, 108 k-points): 35 s on 4 vCPUs (AMD EPYC)."]}}